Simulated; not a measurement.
{"formula": "YOF", "space_group": "R-3m", "property": "point defect", "of": {"defect": "F on O's site"}, "method": {"name": "r²SCAN supercell at one k-point, searched from several starting structures in PBEsol, relaxed in VASP, given its energies by single points in our DFT code, corrected for its size, and set against HSE06's band edges, with VASP's changes of energy in a larger supercell of 132 atoms", "program": "VASP 6.6.1 for the supercells' structures, with our DFT code for their energies, our DFT code for the band edges and the permittivity, and pydefect 0.10.1 for the correction", "known_error": "This sort of defect wasn't checked systematically, but donors' levels deeper than 0.1 eV were 0.4 eV from measured ones on average, and anion vacancies' 0.6 eV; formation energies were 0.5 eV off for Schottky and Frenkel pairs, nearly all in halides, and a like calculation of neutral oxygen vacancies was 0.8 eV off; those tests had no larger supercell. All those tests but the oxygen vacancies' had VASP's energies for the supercells, and not our DFT code's. The cells weren't relaxed again in our DFT code, which would usually change the energies only slightly."}, "notes": ["Charges from +1 to −1 were calculated, in a supercell of 66 atoms whose images lie 10.0 Å apart. There, at one mean-value k-point, away from Γ, VASP relaxed nine defect structures with PBEsol, and then, with r²SCAN, the best at each charge that the defect held. A relaxation stops, often at its first step in the second functional, once it is predicted to gain under 4 meV more in the first or 8 meV in the second, and that gain is counted. One that runs out of steps may have up to 50 meV left. The size correction (after Kumagai and Oba) uses a static permittivity of 11.7 to 12.5 by axis.", "The remaining notes are on the crystal's structure and ground state.", "The gap in r²SCAN is typically 20 to 30% too narrow, by our tests."], "caution": "Some of these results are doubtful; see the notes after them.", "values": {"host_band_gap_eV": 6.64, "stable_charges": null, "transition_levels": [{"charges": "+1/0", "above_valence_band_eV": null, "below_conduction_band_eV": null}], "formation_energy_with_fermi_level_at_valence_band_top_eV": {"+1": -4.93, "0": null}, "formation_energy_with_fermi_level_in_mid_gap_eV": -1.61, "growth_for_these_energies": {"favours_the_defect": "most", "chemical_potentials_from_elements_at_0_K_eV": {"F": -6.02, "O": -6.6}, "in_equilibrium_with": ["elemental Y", "solid Y₃O₂F₅ (structure by analogy)"]}, "opposite_growth": {"chemical_potentials_from_elements_at_0_K_eV": {"F": -3.5, "O": -1.1}, "in_equilibrium_with": ["O₂ gas at 1000 K and 1 bar", "solid Y₂O₃ from the Materials Project"], "adds_to_formation_energy_eV": 2.98}}, "structure": {"cell": {"a": 3.797, "c": 18.905}, "sites": [["Y", "6c", 0, 0, 0.2415], ["O", "6c", 0, 0, 0.1213], ["F", "6c", 0, 0, 0.3696]], "relaxed_in": "r²SCAN", "starting_structure": "a measured one from the Crystallography Open Database"}, "ground_state": {"method": "r²SCAN", "program": "our DFT code", "energy_above_hull_meV_per_atom": 0, "magnetic_order": "none"}, "notes_on_the_results": {"notes": ["Aligned by the mean electrostatic potential, HSE06's valence-band top lies 0.75 eV below r²SCAN's, and its conduction-band bottom 0.39 eV above r²SCAN's, whose gap is 5.50 eV with the supercell's settings. Unless it is said below, a deep level stays put while those edges move, so its depth changes by that edge's shift.", "The formation energies and levels are from single points in our DFT code with r²SCAN, at the same k-point, on the structures that VASP relaxed: the perfect cell's and the defect's at charges of +1, 0 and −1. The elements' energies are our DFT code's too, as the chemical potentials are. The structures, the spins, the orbitals that decide which states count, the trapped electron's binding and the changes in the larger supercell are VASP's. So are r²SCAN's own gap and band edges above.", "With r²SCAN, VASP also relaxed the states that are stable or nearly so in a larger supercell, of 132 atoms whose images lie 12.8 Å apart, and corrected them likewise. That changed their energies by −0.03 eV at +1 and +0.11 eV at −1. The results include those changes, while the structures and any other state's energy are the first cell's. Counting from the valence-band top, the first cell alone gave (+1/−1) unsettled at 5.85 eV.", "The level (+1/0) isn't settled: at a charge of 0, the search for a trapped electron found only one that has at most a quarter of its orbital on any one atom, and whose depth this method can't give.", "At a charge of +1, it has 4 Y at 2.38 to 2.44 Å, 3 F at 2.60 Å and 3 O at 2.73 Å, where O had 4 Y at 2.26 Å, 3 F at 2.72 Å and 3 O at 2.78 Å. At a charge of −1, it has 4 Y at 2.35 to 2.51 Å, 3 F at 2.60 Å and 3 O at 2.67 to 2.72 Å, where O had 4 Y at 2.26 Å, 3 F at 2.72 Å and 3 O at 2.78 Å.", "These further numbers aren't settled. A state at a charge of 0 isn't counted, since a carrier might trap itself more deeply. If it is counted, then by r²SCAN's own states, at +1, 0 and −1, (+1/0) lies 0.81 eV below the conduction-band bottom, and (0/−1) lies 0.63 eV below the conduction-band bottom. At a charge of 0 the search for a trapped electron found one that is bound by 0.96 eV, but only 12% of it lies on its leading atom. The distortion that traps the electron costs 1.25 eV, so that its light would peak at 4.43 eV.", "At a charge of −1, but for the move of the conduction-band bottom to HSE06's, electrons are bound hardly more deeply than in the perfect crystal, if at all, and may lie on the host. So that charge isn't counted. Whether a charge more negative than 0 is stable isn't known, since that turns on an energy that this method can't give.", "These numbers aren't settled, and are only for information. The charges that came out stable are +1 and −1. With the Fermi level at the valence-band top, the formation energy came out at 1.59 eV or less at a charge of 0 and 6.92 eV at −1. A bound isn't a run's energy, but that of the next charge with a weakly bound carrier added. Counted from the valence-band top, the runs put the level (+1/−1) at 5.92 eV.", "F₂ and O₂ are taken as no richer than at 1000 K and 1 bar, and all else is at 0 K. With the Fermi level less than 4.93 eV above the valence-band top its energy is below zero, so it would form until it had pushed the Fermi level back.", "Only the nearest neighbours are listed, so longer bonds may be left out. HSE06 often makes so wide a gap too narrow, by a few tenths of an eV or, in the widest, by over 2 eV, so levels may lie further from one edge or both than is given, and one just inside the true gap may be missed. The edges' error also passes into the formation energies of charged states, and of those with a shallow or localised carrier."]}, "run_times": {"this_property": ["Our DFT code, r²SCAN single point, 5 runs: from 3 s (6 atoms, 108 k-points) to 75 s (66 atoms, 1 k-point, spin-polarised) on 4 vCPUs, summing to 2.2 min.", "Our DFT code, HSE06 single point with band energies (6 atoms, 64 k-points, bands at 4 k-points): 24 s on 16 vCPUs (Intel Xeon).", "Our DFT code, r²SCAN single point with band energies (6 atoms, 256 k-points, bands at 4 k-points): 3 s on 4 vCPUs (AMD EPYC).", "Our DFT code, r²SCAN DFPT Γ-point phonons, permittivity and Born charges with their ground state (6 atoms, 108 k-points, 108-point k-mesh for the density and further k-points of its own for the field's response): 9 s on 4 vCPUs (AMD EPYC).", "pydefect, finite-size charge corrections, 14 runs: 2 to 3 s each on 4 vCPUs (AMD EPYC), summing to 32 s.", "Its runs, timed or not, include those on the perfect crystal, and any on an element, but not those behind its hull of competing phases."]}}